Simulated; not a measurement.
{"formula": "K8I3Br4Cl", "space_group": "R-3m", "property": "band gap", "method": {"name": "HSE06, without phonons or spin–orbit coupling, but for the values that name the coupling", "program": "dft"}, "notes": ["Whether the gap is direct is left open, since the calculated cell is nearly 4 copies of a smaller one, whose bands it folds together.", "The change that spin–orbit coupling makes to the gap is from HSE06 made self-consistent with it."], "structure": {"cell": {"a": 9.461, "c": 23.163}, "sites": [["K", "6c", 0, 0, 0.2563], ["K", "18h", 0.16, 0.84, 0.5859], ["I", "9d", 0.5, 0, 0.5], ["Br", "3a", 0, 0, 0], ["Br", "9e", 0.5, 0, 0], ["Cl", "3b", 0, 0, 0.5]], "relaxed_in": "r²SCAN+rVV10", "starting_structure": "a calculated one from the Alexandria database"}, "values": {"band_gap_eV": 5.08, "gap_type": null, "least_direct_gap_eV": null, "band_gap_with_spin_orbit_eV": 4.79}, "ground_state": {"method": "r²SCAN+rVV10", "program": "dft", "energy_above_hull_meV_per_atom": 16, "band_gap_eV": 4.55, "band_gap_with_spin_orbit_eV": 4.28, "magnetic_order": "none"}, "notes_on_the_results": {"on_the_method": {"known_error": "In our tests on ten ionic halides to which it gave 4 to 6 eV, HSE06 was 1.1 to 2.6 eV narrower than the measured band gap."}}, "run_times": {"this_property": ["HSE06 single point, 2 runs (16 atoms): 17 s (2×2×2 k-mesh) and 19 s (9 k-points) on 16 vCPUs (Intel Xeon).", "HSE06+SOC single point (16 atoms, 9 k-points): 77 s on 16 vCPUs (Intel Xeon).", "Together these used 30 vCPU-minutes."]}}